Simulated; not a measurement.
{"formula": "ScFe2Si2", "space_group": "Pbcm", "property": "effective masses", "method": {"name": "r²SCAN without spin–orbit coupling or phonons, as the bare bands' conductivity masses, averaged over each edge's carriers at 300 K", "program": "The DFT code and BoltzTraP2 26.3.1", "known_error": "We have no test on magnets, whose masses depend strongly on the functional."}, "notes": ["A carrier's mass is the harmonic mean over directions.", "The distance to the next band is the least at one k-point, among the states within 0.1 eV of the edge.", "The moments are held in their order, which a real crystal may have lost at 300 K. Another order, even of nearly the same energy, can halve or double a heavy mass.", "Coordinates of k are in the reciprocal axes of the conventional cell.", "The remaining notes are on the crystal's structure and ground state.", "r²SCAN can choose the wrong magnetic order, or give one to a crystal that really has none."], "caution": "Some of these results are doubtful; see the notes after them.", "values": {"electron_mass_mₑ": 2.6, "electron_masses_by_direction_mₑ": {"along c": 1.3, "along a": 4.5, "along b": 6.3}, "electron_density_of_states_mass_mₑ": 6.2, "effective_density_of_conduction_states_at_300_K_per_cm3": 3.8e+20, "conduction_bottom_at": "near k = (0.5, 0, 0.39)", "distance_to_the_next_conduction_band_of_its_spin_eV": 0.0, "hole_mass_mₑ": 0.7, "hole_masses_by_direction_mₑ": {"along c": 0.42, "along b": 0.85, "along a": 1.4}, "hole_density_of_states_mass_mₑ": 1.4, "effective_density_of_valence_states_at_300_K_per_cm3": 4.2e+19, "valence_top_at": "zone-boundary point k = (0, 0.5, 0.5)", "distance_to_the_next_valence_band_of_its_spin_eV": 0.0}, "structure": {"cell": {"a": 7.457, "b": 7.073, "c": 4.99}, "sites": [["Sc", "4d", 0.2458, 0.0954, 0.25], ["Fe", "4c", 0.6154, 0.25, 0], ["Fe", "4d", 0.114, 0.4883, 0.25], ["Si", "4c", 0.9501, 0.25, 0], ["Si", "4d", 0.4148, 0.4498, 0.25]], "relaxed_in": "r²SCAN", "starting_structure": "a measured one from the Crystallography Open Database"}, "ground_state": {"method": "r²SCAN", "program": "dft", "energy_above_hull_meV_per_atom": 0, "magnetic_order": "antiferromagnetic"}, "notes_on_the_results": {"notes": ["Two bands of one spin meet at the valence top.", "HSE06 puts the valence top at zone-boundary point k = (0.5, 0.5, 0), so the holes' masses may differ from these.", "The real crystal may be a metal, without these band edges.", "The remaining notes are on the crystal's structure and ground state.", "Calculated moments can open a gap as narrow as this crystal's in one that is really a metal, as r²SCAN's do in TaSe₂, though a real gap may also be wider."]}, "run_times": {"this_property": ["r²SCAN single point with band energies, 7 runs (20 atoms, 144 k-points, spin-polarised): from 28 s (bands at 2 k-points) to 1.7 min (bands at 320 k-points) on 16 vCPUs (AMD EPYC), summing to 8.1 min.", "BoltzTraP2, band interpolation and Boltzmann transport (20 atoms, 16 bands, 756 irreducible k-points): 22 s on 4 vCPUs (AMD EPYC).", "Together these used 2.2 vCPU-hours."]}}